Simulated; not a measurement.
{"formula": "Tl3NpSb3Se8", "space_group": "R-3m", "property": "magnetic ground state among collinear orders", "method": {"name": "r²SCAN+rVV10", "program": "dft", "known_error": "On compounds of Ce, Yb and the actinides in our tests, it told rightly whether a magnet has a net moment or is an antiferromagnet in 29 of 41, and gave moments to 30 of 43 that have no magnetic order."}, "notes": ["The moments are spins alone, and a site's is that within a sphere whose radius is about 0.4 of its atom's shortest bond.", "A label such as Se2 counts that element's sites, in the structure's order.", "The values with spin–orbit coupling rest on a further run, with no atom moved and the spins started along c. All the others leave it out. A small change in an actinide's spin doesn't show that the coupling matters little.", "A partly filled 5f shell has several states in r²SCAN, and a calculation can end in one that is up to 0.1 eV per atom above the lowest, with another gap and another ranking of the magnetic orders.", "The moments on neptunium are the spins alone, without the orbital moment, which opposes the spin and is usually as large or larger. The real moments on neptunium, and their order, may be quite different, or they may vanish.", "r²SCAN puts the filled 5f levels of neptunium too high and the empty ones too low, so the real gap may be much wider than r²SCAN's.", "The ground state's band edges weren't searched for again with spin–orbit coupling, so its gap with that may be too wide. The ground state's two gaps alone don't show whether spin–orbit coupling has inverted the bands.", "With spin–orbit coupling a gap in r²SCAN+rVV10 is usually too narrow, unless the bands are inverted, so it needn't be nearer the real one than the gap without."], "caution": "Some of these results are doubtful; see the notes after them.", "structure": {"cell": {"a": 8.263, "c": 22.747}, "sites": [["Tl", "9d", 0.5, 0, 0.5], ["Np", "3a", 0, 0, 0], ["Sb", "9e", 0.5, 0, 0], ["Se", "6c", 0, 0, 0.2623], ["Se", "18h", 0.1648, 0.8352, 0.0699]], "relaxed_in": "r²SCAN+rVV10", "starting_structure": "a calculated one from the Alexandria database"}, "values": {"magnetic_order": "antiferromagnetic", "kind_of_order_is_decided_in_this_method": true, "net_moment_μB_per_formula_unit": 0.0, "site_moments_μB": {"Np": [3.08, -3.08], "Se2": [0.04, -0.04]}, "with_spin_orbit": {"sizes_of_spin_moments_μB": {"Np": 2.93}}, "without_it_on_the_same_k_points": {"sizes_of_spin_moments_μB": {"Np": 3.08}}, "list_of_orders": [{"order": "the ground state's order (spins opposed in 2/3 of the Np–Np pairs at 8.26 Å and 1/3 at 8.96 Å)", "energy_meV_per_magnetic_atom": -2.0}, {"order": "spins opposed in 2/3 of the Np–Np pairs at 8.26 Å and 2/3 at 8.96 Å", "energy_meV_per_magnetic_atom": -2.0}, {"order": "spins opposed in none of the Np–Np pairs at 8.26 Å and all at 8.96 Å", "energy_meV_per_magnetic_atom": -0.1}, {"order": "parallel spins", "energy_meV_per_magnetic_atom": 0}]}, "ground_state": {"method": "r²SCAN+rVV10", "program": "dft", "energy_above_hull_meV_per_atom": 32}, "notes_on_the_results": {"notes": ["By their coarse meshes of k-points, the list's energies can be several meV off.", "Spins are opposed in 2/3 of the Np–Np pairs at 8.26 Å and in 1/3 at 8.96 Å. The spins form alternating (101) layers, 6.8 Å apart. With its spins parallel, the net moment is 3.00 μB per formula unit, which counts the spin outside the spheres too.", "This is the lowest state found from four collinear starts. The list's distances and energies, per Np, are from rougher runs with fewer k-points, on the structure relaxed from parallel spins. With the full k-points, and relaxed only where that promised a gain, this state lies 2.0 meV per Np below parallel spins. Relaxing this order promised next to no gain, so its structure is the one to which the parallel start relaxed."]}}